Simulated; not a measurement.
{"formula": "Mg2Zn3SeS4", "space_group": "I-4m2", "property": "point defect", "of": {"defect": "Se vacancy"}, "method": {"name": "r²SCAN supercell at one k-point, searched from several starting structures in PBEsol, corrected for its size, and set against HSE06's band edges", "program": "VASP 6.6.1, with our DFT code for the band edges and the permittivity, and pydefect 0.10.1 for the correction", "known_error": "Seven anion vacancies' levels were 0.6 eV from measured ones on average; formation energies were 0.5 eV off for Schottky and Frenkel pairs, nearly all in halides, and a like calculation of neutral oxygen vacancies was 0.8 eV off."}, "notes": ["Charges from +2 to −2 were calculated, in a supercell of 90 atoms whose images lie 11.7 Å apart. There, at one mean-value k-point, away from Γ, VASP relaxed 13 defect structures with PBEsol, and then, with r²SCAN, the best at each charge that the defect held. A relaxation stops, often at its first step in the second functional, once it is predicted to gain under 4 meV more in the first or 8 meV in the second, and that gain is counted. One that runs out of steps may have up to 50 meV left. The size correction (after Kumagai and Oba) uses a static permittivity of 7.5 to 7.9 by axis.", "The remaining notes are on the crystal's structure and ground state.", "The gap in r²SCAN is typically 20 to 30% too narrow, by our tests."], "caution": "Some of these results are doubtful; see the notes after them.", "structure": {"cell": {"a": 3.917, "c": 27.898}, "sites": [["Mg", "4e", 0, 0, 0.1925], ["Zn", "2a", 0, 0, 0], ["Zn", "4e", 0, 0, 0.4066], ["Se", "2c", 0, 0.5, 0.25], ["S", "4f", 0, 0.5, 0.0467], ["S", "4f", 0, 0.5, 0.6403]], "relaxed_in": "r²SCAN", "starting_structure": "a calculated one, made by putting other elements into a structure from the Materials Project or the Crystallography Open Database and relaxing it with the learned potential PET-OMat"}, "values": {"host_band_gap_eV": 3.53, "stable_charges": [2, 0, -1], "further_charges_may_be_stable": true, "transition_levels": [{"charges": "+2/0", "above_valence_band_eV": 1.73, "below_conduction_band_eV": 1.8}, {"charges": "0/-1", "above_valence_band_eV": 3.36, "below_conduction_band_eV": 0.17}], "formation_energy_with_fermi_level_at_valence_band_top_eV": {"+2": -1.02, "+1": 0.74, "0": 2.45, "-1": 5.81, "-2": 10.3}, "formation_energy_with_fermi_level_in_mid_gap_eV": 2.45, "growth_for_these_energies": {"favours_the_defect": "most", "chemical_potentials_from_elements_at_0_K_eV": {"Se": -1.7}, "in_equilibrium_with": ["the phases into which the crystal would decompose, in its place", "elemental Zn", "solid ZnSe from the Materials Project"]}, "opposite_growth": {"chemical_potentials_from_elements_at_0_K_eV": {"Se": 0.0}, "in_equilibrium_with": ["the phases into which the crystal would decompose, in its place", "elemental Se"], "adds_to_formation_energy_eV": 1.7}, "unpaired_electrons": {"+2": 0, "0": 0, "-1": 1}, "capture_of_a_carrier": {"charge_before": 2, "captures": "electron", "zero_phonon_line_eV": 1.77, "relaxation_energy_eV": 1.2, "mean_phonon_energy_meV": 17, "huang_rhys_factor": 68.7, "classical_barrier_to_nonradiative_capture_eV": 0.07, "emission_peak_if_radiative_eV": null, "emission_width_at_300_K_eV": null}}, "ground_state": {"method": "r²SCAN", "program": "our DFT code", "energy_above_hull_meV_per_atom": 41, "magnetic_order": "none"}, "notes_on_the_results": {"notes": ["Aligned by the mean electrostatic potential, HSE06's valence-band top lies 0.45 eV below r²SCAN's, and its conduction-band bottom 0.12 eV above r²SCAN's, whose gap is 2.96 eV with the supercell's settings. Unless it is said below, a deep level stays put while those edges move, so its depth changes by that edge's shift.", "The level (+2/0) takes more than one electron at once, but there the charge +1 lies 0.02 eV higher, so near that a negative U isn't shown.", "At a charge of +2, its 4 nearest Mg (at first 2.53 Å away) move about 0.6 Å outwards. At a charge of 0, its 4 nearest Mg (at first 2.53 Å away) move about 0.3 Å inwards. At a charge of −1, with one unpaired electron and 48% of the atoms' spin on four Mg, its 4 nearest Mg (at first 2.53 Å away) move about 0.4 Å inwards.", "These energies put the crystal 41 meV per atom above its competing phases of other formulas, so it is taken as level with them, which narrows the chemical potentials' range or fixes them.", "At a charge of +2 the defect can capture an electron from the conduction-band bottom, which frees 1.77 eV. The atoms then move, by 5.7 amu^½ Å in mass-weighted distance, and give 1.20 eV to phonons, so the emission peaks at 0.58 eV. Of that relaxation, 0.10 eV is the correction for the cell's size, mostly for the ions' polarisation beyond it. The motion and its forces are only those within the cell. By the forces that set off that motion, the phonons' mean energy is 17 meV, and so the Huang–Rhys factor is 69. That makes the band 0.34 eV wide at half its height in the cold, and 0.60 eV at 300 K. The two states' parabolas cross 0.07 eV up, which is the classical barrier to capture without light. Any error in HSE06's gap passes into these energies. This capture is at the level (+2/+1), 1.75 eV above the valence-band top and 1.77 eV below the conduction-band bottom. That isn't among the levels above, since the state at a charge of +1 misses being stable by 0.02 eV where it comes nearest. In that state, with one unpaired electron, its 4 nearest Mg (at first 2.53 Å away) move about 0.05 Å outwards. Stiff modes rule the phonons' mean energy, so the Huang–Rhys factor is a lower bound. By these energies so much of what the capture frees goes to phonons that it would hardly give light, so its peak and width are only for information. In our tests in GaN, this method's emission peaks were 0.15 to 0.9 eV too low.", "With the Fermi level at the conduction-band bottom, S on Se's site and a distant vacancy of S together cost 1.0 eV less, so there this vacancy may turn into such a pair.", "With the Fermi level less than 0.51 eV above the valence-band top its energy is below zero, so it would form until it had pushed the Fermi level back.", "At a charge of −2, where it isn't stable, the last carriers may be the band's own, which only so small a cell holds near the defect. HSE06 often makes so wide a gap too narrow, by a few tenths of an eV or, in the widest, by over 2 eV, so levels may lie further from one edge or both than is given, and one just inside the true gap may be missed. The edges' error also passes into the formation energies of charged states, and of those with a shallow or localised carrier."]}, "run_times": {"this_property": ["Our DFT code, r²SCAN single point (10 atoms, 49 k-points): 7 s on 4 vCPUs (AMD EPYC).", "Our DFT code, HSE06 single point with band energies (10 atoms, 49 k-points, bands at 2 k-points): 62 s on 16 vCPUs (AMD EPYC).", "Our DFT code, r²SCAN single point with band energies (10 atoms, 144 k-points, bands at 4 k-points): 10 s on 4 vCPUs (AMD EPYC).", "Our DFT code, r²SCAN DFPT Γ-point phonons, permittivity and Born charges with their ground state (10 atoms, 81 k-points, further k-points of its own for the field's response): 51 s on 4 vCPUs (AMD EPYC 9R45).", "pydefect, finite-size charge corrections, 16 runs: 2 to 4 s each on 4 vCPUs, summing to 38 s.", "Its runs, timed or not, include those on the perfect crystal, and any on an element, but not those behind its hull of competing phases."]}}